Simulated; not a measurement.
{"formula": "PbIrF7", "space_group": "P-1", "property": "electric field gradients and quadrupole couplings", "method": {"name": "r²SCAN+rVV10", "program": "dft", "known_error": "These runs use the DFT code's usual PAW data, as the ground state did."}, "notes": ["The gradients are for atoms at rest. Vzz is the tensor's principal value of largest size. A coupling is the size of eQVzz/h, for the isotope's tabulated quadrupole moment Q (Stone, IAEA, INDC(NDS)-0833, 2021). A site's number counts its element's sites in the structure's order.", "Spin–orbit coupling is left out, which can move the gradients at and beside Pb and Ir. In our tests it moved some heavy elements' by next to nothing, and Bi's in Bi₂Se₃ by over half.", "We haven't compared a gradient at Pb with measurement, so the known error doesn't cover it.", "The gradients are those of the magnetic state, whose order, uneven filling of the orbitals or slight distortion can give a site a gradient or an asymmetry that the structure's symmetry forbids. Where it makes a site's atoms differ, the largest is given. An NQR line leaves out the hyperfine field of that order, which would split it.", "The gradient at Ir depends on how its open d shell is filled, which spin–orbit coupling, left out here, can change. In our tests on four salts of Fe with nearly degenerate d orbitals, the splittings were mostly 1.6 to 3 times too large.", "The remaining notes are on the crystal's structure and ground state.", "Without a U, the gap in r²SCAN+rVV10 of a compound with moments on an open d shell can be several times too narrow.", "The magnetic orders were compared without spin–orbit coupling, which is strong on Ir, and can change which is lowest.", "r²SCAN+rVV10 can choose the wrong magnetic order, or give one to a crystal that really has none."], "caution": "Some of these results are doubtful; see the notes after them.", "structure": {"cell": {"a": 4.634, "b": 7.371, "c": 7.509, "alpha": 107.15, "beta": 101.26, "gamma": 92.36}, "sites": [["Pb", "2i", 0.1704, 0.3444, 0.2959], ["Ir", "2i", 0.3496, 0.1875, 0.7835], ["F", "2i", 0.0408, 0.0543, 0.8434], ["F", "2i", 0.1137, 0.1857, 0.5428], ["F", "2i", 0.2194, 0.4185, 0.9022], ["F", "2i", 0.2821, 0.5675, 0.5939], ["F", "2i", 0.3386, 0.677, 0.2736], ["F", "2i", 0.423, 0.801, 0.9729], ["F", "2i", 0.4714, 0.9551, 0.6663]], "relaxed_in": "r²SCAN+rVV10", "starting_structure": "a guess, made by putting other elements into another crystal's structure, and relaxing or resizing it with learned potentials"}, "values": {"sites": {"Pb": {"Vzz_1e21_V_per_m2": -24.5, "asymmetry": 0.96}, "Ir": {"Vzz_1e21_V_per_m2": 37.7, "asymmetry": 0.14, "Vzz_axis": "towards a neighbouring F", "isotope": "191Ir", "quadrupole_coupling_size_MHz": 743, "highest_NQR_line_MHz": 373}, "F1": {"Vzz_1e21_V_per_m2": 18.6, "asymmetry": 0.55}, "F2": {"Vzz_1e21_V_per_m2": 18.1, "asymmetry": 0.27}, "F3": {"Vzz_1e21_V_per_m2": 15.0, "asymmetry": 0.11}, "F4": {"Vzz_1e21_V_per_m2": -6.12, "asymmetry": 0.12}, "F5": {"Vzz_1e21_V_per_m2": 18.4, "asymmetry": 0.49}, "F6": {"Vzz_1e21_V_per_m2": 18.5, "asymmetry": 0.4}, "F7": {"Vzz_1e21_V_per_m2": 15.4, "asymmetry": 0.06}}}, "ground_state": {"method": "r²SCAN+rVV10", "program": "dft", "energy_above_hull_meV_per_atom": 0, "magnetic_order": "antiferromagnetic"}, "notes_on_the_results": {"notes": ["By Löwdin's projections in the DFT code, Ir's d orbitals hold 6.39 electrons, and dxy + dx²−y² − (dxz + dyz)/2 − dz² is +0.58, with z along the axis of Vzz. These counts move charge from anions to cations, so they compare only between sites with like neighbours, and to about 0.03 electron. A positive imbalance makes Vzz more positive, but uneven p orbitals, which aren't counted, often outweigh it.", "The gradient at Ir is less sure than the known error says.", "Where the asymmetry is near 1, Vzz's sign and axis say little.", "The remaining notes are on the crystal's structure and ground state.", "The ground state's band edges weren't searched for again with spin–orbit coupling, so its gap with that may be too wide."]}, "run_times": {"this_property": ["r²SCAN+rVV10 single point with electric field gradients (36 atoms, 96 k-points, spin-polarised): 2.2 min on 16 vCPUs (Intel Xeon).", "r²SCAN+rVV10 single point (36 atoms, 96 k-points, spin-polarised): 3.1 min on 16 vCPUs (Intel Xeon).", "Together these used 84 vCPU-minutes."]}}